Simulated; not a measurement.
{"formula": "TiC", "space_group": "Fm-3m", "property": "a first look at the mean thermal expansion and, from orthorhombic up, each axis's", "method": {"name": "quasi-harmonic phonons in a learned potential, starting from the crystal as relaxed in r²SCAN", "program": "the learned potential PET-MAD", "settings": {"potential": "PET-MAD"}, "run_in": "PET-MAD", "by_quantity": ["bulk modulus: PET-MAD, Reuss's bound at 300 K, on a structure that the potential relaxed and DFT didn't", "Grüneisen parameter, linear thermal expansion: PET-MAD, quasi-harmonic to first order, on a structure that the potential relaxed and DFT didn't, at 300 K", "heat capacity: PET-MAD, quasi-harmonic to first order, at constant pressure, on a structure that the potential relaxed and DFT didn't, at 300 K", "mean linear thermal expansion: PET-MAD, quasi-harmonic to first order, on a structure that the potential relaxed and DFT didn't"], "in_general": "The potential, not DFT, relaxes the crystal, whose phonons are calculated with it pulled and pushed. Grüneisen's relation gives the expansion, at the volume of 0 K. A potential's phonons can change erratically with strain. Which axis expands most is often wrong. The potential gives the forces and stresses. Our own scripts relax the crystal and take its compliance and force constants by finite differences, phonopy interpolates those, and the scripts sum over the modes.", "caveats": ["This first-order formula was chosen here over the full quasi-harmonic one because it matched measured expansions better, and this crystal may have been among those compared."]}, "values": {"mean_linear_thermal_expansion_at_300_K_by_a_learned_potential_in_10⁻⁶/K": 6.1, "mean_linear_thermal_expansion_from_300_to_1000_K_by_a_learned_potential_in_10⁻⁶/K": 7.5, "mean_Grüneisen_parameter_at_300_K_by_a_learned_potential": 1.53, "thermal_pressure_coefficient_at_300_K_by_a_learned_potential_in_MPa/K": 4.39, "Reuss_bulk_modulus_at_300_K_by_a_learned_potential_in_GPa": "239.1 (and 245.5 at 0 K without vibrations)", "heat_capacity_at_constant_pressure_at_300_K_by_a_learned_potential_in_J/(K·mol_of_atoms)": 18.0, "thermal_expansion_along_a_at_300_K_by_a_learned_potential_in_10⁻⁶/K": 6.1, "thermal_expansion_along_b_at_300_K_by_a_learned_potential_in_10⁻⁶/K": 6.1, "thermal_expansion_along_c_at_300_K_by_a_learned_potential_in_10⁻⁶/K": 6.1}, "structure": {"cell": {"a": 4.328}, "sites": [["Ti", "4a", 0, 0, 0], ["C", "4b", 0.5, 0.5, 0.5]], "relaxed_in": "r²SCAN", "starting_structure": "a measured one from the Crystallography Open Database"}, "notes_on_the_results": {"notes": ["Thermal expansion, quasi-harmonic to first order, in the learned potential PET-MAD, which learned r²SCAN. The potential itself relaxed the crystal, to 10.25 Å³ per atom, and every value here is for that structure, which DFT didn't relax. The phonons are on a dense mesh, with the crystal pulled and pushed a little. It leaves out electrons, spins, defects, melting and other changes of phase, and any anharmonicity beyond the modes' shift with strain.", "At 300 K the mean linear coefficient is 6.1 × 10⁻⁶/K. The mean coefficient is 1.7 at 100 K, 4.5 at 200 K, 6.9 at 400 K, 7.4 at 500 K, 7.8 at 700 K, 8.0 at 1000 K and 8.1 at 1300 K, and averages 7.5 from 300 to 1000 K. The modes and the stiffness are kept as at 0 K, so a real crystal's coefficient usually rises further when hot.", "At 300 K the coefficient is the mean Grüneisen parameter, 1.53, times the heat capacity, 2.87 J/(K cm³), over three times the bulk modulus, 240.8 GPa by Reuss's bound, all at the volume that zero-point motion gives at 0 K. The first two multiply to the thermal pressure coefficient, by which the pressure rises at fixed volume: 4.39 MPa/K.", "The lower half of the modes, at 271 cm⁻¹ on average and with 97% of their kinetic energy on Ti, have a Grüneisen parameter of 1.56, and add 3.8 × 10⁻⁶/K to the mean coefficient. For the upper half (561 cm⁻¹, 97% on C) those are 1.48 and 2.3.", "Zero-point motion changes the static crystal's volume by +0.72%, and warming to 300 K by a further +0.27%. That takes the bulk modulus from the static crystal's 245.5 GPa to 239.1. The heat capacity at 300 K is 17.8 J/(K·mol of atoms) at constant volume, and 18.0 at constant pressure."]}, "run_times": {"this_calculation": ["The learned potential PET-MAD, relaxation (2 atoms): 17 s on 4 vCPUs (AMD EPYC).", "The learned potential PET-MAD, relaxation, and quasi-harmonic phonons in supercells (2-atom unit cell): 45 s on 4 vCPUs (AMD EPYC).", "Together these used 4.1 vCPU-minutes."]}}